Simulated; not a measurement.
{"formula": "RbCrVI6", "space_group": "P312", "property": "band gap", "method": {"name": "HSE06, without phonons or spin–orbit coupling, but for the values that name the coupling", "program": "dft", "known_error": "In our tests on 44 magnetic insulators of 3d metals, HSE06 missed the measured gap, mostly an edge of absorption, by 0.7 eV on average, and was usually too wide."}, "notes": ["The least direct gap is taken within one spin.", "HSE06's band edges were sought on its k-mesh, at points where the ground state's bands lie at or near their edges, and where its own levels pointed to a narrower gap. So a place that symmetry doesn't fix is usually taken from those bands, and is only rough.", "HSE06 can hold up moments and open a false gap in a compound that is really a metal, as many with one d electron or a mixed valence are.", "That is with the moments along c, and is only an estimate, since a magnet's band edges may be other states in the two methods.", "Coordinates of k are in the reciprocal axes of the conventional cell.", "The remaining notes are on the crystal's structure and ground state.", "r²SCAN+U+rVV10 can choose the wrong magnetic order, or give one to a crystal that really has none."], "caution": "The crystal's structure or ground state is in some doubt; see the notes after the results.", "structure": {"cell": {"a": 7.204, "c": 8.077}, "sites": [["Rb", "1a", 0, 0, 0], ["Cr", "1d", "1/3", "2/3", 0.5], ["V", "1f", "2/3", "1/3", 0.5], ["I", "6l", 0.0086, 0.3668, 0.6968]], "relaxed_in": "r²SCAN+U+rVV10 (U = 1 eV on Cr and 1 eV on V)", "starting_structure": "a calculated one from the Alexandria database"}, "values": {"band_gap_eV": 1.61, "gap_type": "indirect", "valence_top_at": "K", "conduction_bottom_at": "near k = (0.47, −0.23, 0.4)", "least_direct_gap_eV": 1.64, "least_direct_gap_at": "near k = (0.66, −0.32, 0.17)", "band_gap_with_spin_orbit_eV": 1.59, "sizes_of_the_largest_moments_within_atomic_spheres_μB": {"Cr": 3.22, "V": 2.67}}, "ground_state": {"method": "r²SCAN+U+rVV10", "program": "dft", "energy_above_hull_meV_per_atom": 46, "band_gap_eV": 0.85, "band_gap_with_spin_orbit_eV": 0.83, "magnetic_order": "ferromagnetic", "kind_of_order_is_decided_in_this_method": false}, "notes_on_the_results": {"notes": ["Both edges belong to the majority spin.", "The gap with spin–orbit coupling is HSE06's, less the 0.02 eV that the coupling takes from the gap in r²SCAN+U+rVV10 on this structure.", "The remaining notes are on the crystal's structure and ground state.", "The magnetic order is undecided, since the lowest states are too close to rank with confidence.", "The gap depends on the order: in r²SCAN+U+rVV10 and on the same k-points, another state, with opposed spins and no net moment, has a gap that is 0.06 eV wider."]}, "run_times": {"this_property": ["HSE06 single point with band energies (9 atoms, 3×3×3 k-mesh, bands at 6 k-points, spin-polarised): 3.3 min on 16 vCPUs (Intel Xeon)."]}}